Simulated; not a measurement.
{"series": "Core levels of the products of the adsorption of AcOH on bare silicides and aluminides", "what_changes": "the compound", "about": "These values are gathered from the members' own records, and the series may have further members that aren't given here. A pair of members is compared in the methods that have both. The methods disagree on it if two put it in opposite orders, each by more than any stated margin, and it's otherwise too close to tell if one is within that margin. Signs are counted likewise. A percentage is null where the mean size is within the margin. Agreement between methods doesn't show that they're right.", "quantities": [{"quantity": "O 1s binding energy from the Fermi level, in eV", "methods_and_checks": ["Plane-wave PAW DFT in VASP 6.6.1, as the difference of total energies with and without a core hole, corrected on a surface for the hole's periodic images. Each functional takes the same structure, which r²SCAN+rVV10 in our DFT code relaxed, mostly from a learned potential's proposal. Each element's binding energies are tied to one measured line, so the functionals' agreement on their size shows little, and it's their changes between members that test them. The runs have a frozen core, and on our test molecules r²SCAN's 2p shifts of Al, Si, P and S were on average 6 to 7% larger than all-electron PySCF's, by up to 0.6 eV, and some metals' were off by as large a share or more. A small shift whose initial- and final-state parts nearly cancel can be off by a larger one. A member with unlike atoms of an element gives the sort that its note names. Unless the quantity names an element, that atom can be of another element from one member to the next, as the one that binds comes first. Outside metals each face has its own zero, its vacuum level, so a change of binding energy between faces includes that of their potentials, and spectra wouldn't show it as it stands. Members can differ in their site and coverage, and their own records have the known errors."], "members": [{"member": "bare CoSi₂(111), ending in a Si–Co–Si trilayer", "note": "1s of O in C2H3O, bonded to C, and to Si of the surface; its sort is unchecked against measurements", "r²SCAN": 531.72, "RPBE": 531.71, "PBEsol": 531.84}, {"member": "bare NiSi(010), in the setting Pnma, whose b is the shortest axis", "note": "1s of O in C2H3O, bonded to C, and to Si of the surface; its sort is unchecked against measurements", "r²SCAN": 531.29, "RPBE": 531.28, "PBEsol": 531.45}, {"member": "bare NiAl(110)", "note": "1s of O in OH, bonded to H, and to Al and Ni of the surface; its sort is unchecked against measurements", "r²SCAN": 531.3, "RPBE": 531.28, "PBEsol": 531.39}]}, {"quantity": "shift from free AcOH's O bonded to C, in eV", "methods_and_checks": ["Plane-wave PAW DFT in VASP 6.6.1, as the difference of total energies with and without a core hole, corrected on a surface for the hole's periodic images. Each functional takes the same structure, which r²SCAN+rVV10 in our DFT code relaxed, mostly from a learned potential's proposal. Each element's binding energies are tied to one measured line, so the functionals' agreement on their size shows little, and it's their changes between members that test them. The runs have a frozen core, and on our test molecules r²SCAN's 2p shifts of Al, Si, P and S were on average 6 to 7% larger than all-electron PySCF's, by up to 0.6 eV, and some metals' were off by as large a share or more. A small shift whose initial- and final-state parts nearly cancel can be off by a larger one. A member with unlike atoms of an element gives the sort that its note names. Unless the quantity names an element, that atom can be of another element from one member to the next, as the one that binds comes first. Outside metals each face has its own zero, its vacuum level, so a change of binding energy between faces includes that of their potentials, and spectra wouldn't show it as it stands. Members can differ in their site and coverage, and their own records have the known errors."], "members": [{"member": "bare CoSi₂(111), ending in a Si–Co–Si trilayer", "note": "1s of O in C2H3O, bonded to C, and to Si of the surface; counted from free AcOH's O bonded to C; its sort is unchecked against measurements", "r²SCAN": -1.18, "RPBE": -1.33, "PBEsol": -1.22}, {"member": "bare NiSi(010), in the setting Pnma, whose b is the shortest axis", "note": "1s of O in C2H3O, bonded to C, and to Si of the surface; counted from free AcOH's O bonded to C; its sort is unchecked against measurements", "RPBE": -2.27, "PBEsol": -2.08}, {"member": "bare NiAl(110)", "note": "1s of O in C2H3O, bonded to C, and to Al of the surface; counted from free AcOH's O bonded to C; its sort is unchecked against measurements", "r²SCAN": -1.94, "RPBE": -2.1, "PBEsol": -1.92}]}, {"quantity": "C 1s binding energy from the Fermi level, in eV", "methods_and_checks": ["Plane-wave PAW DFT in VASP 6.6.1, as the difference of total energies with and without a core hole, corrected on a surface for the hole's periodic images. Each functional takes the same structure, which r²SCAN+rVV10 in our DFT code relaxed, mostly from a learned potential's proposal. Each element's binding energies are tied to one measured line, so the functionals' agreement on their size shows little, and it's their changes between members that test them. The runs have a frozen core, and on our test molecules r²SCAN's 2p shifts of Al, Si, P and S were on average 6 to 7% larger than all-electron PySCF's, by up to 0.6 eV, and some metals' were off by as large a share or more. A small shift whose initial- and final-state parts nearly cancel can be off by a larger one. A member with unlike atoms of an element gives the sort that its note names. Unless the quantity names an element, that atom can be of another element from one member to the next, as the one that binds comes first. Outside metals each face has its own zero, its vacuum level, so a change of binding energy between faces includes that of their potentials, and spectra wouldn't show it as it stands. Members can differ in their site and coverage, and their own records have the known errors."], "members": [{"member": "bare CoSi₂(111), ending in a Si–Co–Si trilayer", "note": "1s of C in C2H3O, bonded to O and C, and to Co of the surface; its sort is unchecked against measurements", "r²SCAN": 285.15, "RPBE": 285.08, "PBEsol": 285.28}, {"member": "bare NiSi(010), in the setting Pnma, whose b is the shortest axis", "note": "1s of C in C2H3O, bonded to O and C, and to Si and Ni of the surface; its sort is unchecked against measurements", "r²SCAN": 284.34, "RPBE": 284.37, "PBEsol": 284.58}, {"member": "bare NiAl(110)", "note": "1s of C in C2H3O, bonded to O and C, and to Ni of the surface; its sort is unchecked against measurements", "r²SCAN": 285.26, "RPBE": 285.16, "PBEsol": 285.37}], "agreement": {"margin": 0.1, "all methods": {"on_each_member's_sign": {"agree": 3, "disagree": 0}, "on_each_pair's_order": {"agree": 2, "disagree": 0, "too_close_to_tell": 1}}, "RPBE against r²SCAN": {"on_each_member's_sign": {"agree": 3, "disagree": 0}, "on_each_pair's_order": {"agree": 2, "disagree": 0, "too_close_to_tell": 1}, "mean_difference": -0.0467, "mean_absolute_difference_as_percent_of_the_mean_size": 0.0, "mean_absolute_difference_in_changes_between_members_as_percent_of_their_mean_size": 14.1}, "PBEsol against r²SCAN": {"on_each_member's_sign": {"agree": 3, "disagree": 0}, "on_each_pair's_order": {"agree": 2, "disagree": 0, "too_close_to_tell": 1}, "mean_difference": 0.16, "mean_absolute_difference_as_percent_of_the_mean_size": 0.1, "mean_absolute_difference_in_changes_between_members_as_percent_of_their_mean_size": 14.1}}}, {"quantity": "shift from free AcOH's C bonded to 2 O and C, in eV", "methods_and_checks": ["Plane-wave PAW DFT in VASP 6.6.1, as the difference of total energies with and without a core hole, corrected on a surface for the hole's periodic images. Each functional takes the same structure, which r²SCAN+rVV10 in our DFT code relaxed, mostly from a learned potential's proposal. Each element's binding energies are tied to one measured line, so the functionals' agreement on their size shows little, and it's their changes between members that test them. The runs have a frozen core, and on our test molecules r²SCAN's 2p shifts of Al, Si, P and S were on average 6 to 7% larger than all-electron PySCF's, by up to 0.6 eV, and some metals' were off by as large a share or more. A small shift whose initial- and final-state parts nearly cancel can be off by a larger one. A member with unlike atoms of an element gives the sort that its note names. Unless the quantity names an element, that atom can be of another element from one member to the next, as the one that binds comes first. Outside metals each face has its own zero, its vacuum level, so a change of binding energy between faces includes that of their potentials, and spectra wouldn't show it as it stands. Members can differ in their site and coverage, and their own records have the known errors."], "members": [{"member": "bare CoSi₂(111), ending in a Si–Co–Si trilayer", "note": "1s of C in C2H3O, bonded to O and C, and to Co of the surface; counted from free AcOH's C bonded to 2 O and C; its sort is unchecked against measurements", "r²SCAN": -4.82, "RPBE": -4.83, "PBEsol": -4.68}, {"member": "bare NiSi(010), in the setting Pnma, whose b is the shortest axis", "note": "1s of C in C2H3O, bonded to O and C, and to Si and Ni of the surface; counted from free AcOH's C bonded to 2 O and C; its sort is unchecked against measurements", "r²SCAN": -6.2, "RPBE": -6.06, "PBEsol": -5.86}, {"member": "bare NiAl(110)", "note": "1s of C in C2H3O, bonded to O and C, and to Ni of the surface; counted from free AcOH's C bonded to 2 O and C; its sort is unchecked against measurements", "r²SCAN": -5.18, "RPBE": -5.19, "PBEsol": -4.99}], "agreement": {"margin": 0.1, "all methods": {"on_each_member's_sign": {"agree": 3, "disagree": 0}, "on_each_pair's_order": {"agree": 3, "disagree": 0}}, "RPBE against r²SCAN": {"on_each_member's_sign": {"agree": 3, "disagree": 0}, "on_each_pair's_order": {"agree": 3, "disagree": 0}, "mean_difference": 0.04, "mean_absolute_difference_as_percent_of_the_mean_size": 1.0, "mean_absolute_difference_in_changes_between_members_as_percent_of_their_mean_size": 10.9}, "PBEsol against r²SCAN": {"on_each_member's_sign": {"agree": 3, "disagree": 0}, "on_each_pair's_order": {"agree": 3, "disagree": 0}, "mean_difference": 0.223, "mean_absolute_difference_as_percent_of_the_mean_size": 4.1, "mean_absolute_difference_in_changes_between_members_as_percent_of_their_mean_size": 14.5}}}, {"quantity": "shift from free AcOH's O bonded to H and C, in eV", "methods_and_checks": ["Plane-wave PAW DFT in VASP 6.6.1, as the difference of total energies with and without a core hole, corrected on a surface for the hole's periodic images. Each functional takes the same structure, which r²SCAN+rVV10 in our DFT code relaxed, mostly from a learned potential's proposal. Each element's binding energies are tied to one measured line, so the functionals' agreement on their size shows little, and it's their changes between members that test them. The runs have a frozen core, and on our test molecules r²SCAN's 2p shifts of Al, Si, P and S were on average 6 to 7% larger than all-electron PySCF's, by up to 0.6 eV, and some metals' were off by as large a share or more. A small shift whose initial- and final-state parts nearly cancel can be off by a larger one. A member with unlike atoms of an element gives the sort that its note names. Unless the quantity names an element, that atom can be of another element from one member to the next, as the one that binds comes first. Outside metals each face has its own zero, its vacuum level, so a change of binding energy between faces includes that of their potentials, and spectra wouldn't show it as it stands. Members can differ in their site and coverage, and their own records have the known errors."], "members": [{"member": "bare CoSi₂(111), ending in a Si–Co–Si trilayer", "note": "1s of O in OH, bonded to H, and to Si of the surface; counted from free AcOH's O bonded to H and C; its sort is unchecked against measurements", "r²SCAN": -3.62, "RPBE": -3.75, "PBEsol": -3.65}, {"member": "bare NiSi(010), in the setting Pnma, whose b is the shortest axis", "note": "1s of O in OH, bonded to H, and to Si of the surface; counted from free AcOH's O bonded to H and C; its sort is unchecked against measurements", "r²SCAN": -4.06, "RPBE": -4.15, "PBEsol": -4.03}, {"member": "bare NiAl(110)", "note": "1s of O in OH, bonded to H, and to Al and Ni of the surface; counted from free AcOH's O bonded to H and C; its sort is unchecked against measurements", "r²SCAN": -4.01, "RPBE": -4.11, "PBEsol": -3.94}], "agreement": {"margin": 0.1, "all methods": {"on_each_member's_sign": {"agree": 3, "disagree": 0}, "on_each_pair's_order": {"agree": 2, "disagree": 0, "too_close_to_tell": 1}}, "RPBE against r²SCAN": {"on_each_member's_sign": {"agree": 3, "disagree": 0}, "on_each_pair's_order": {"agree": 2, "disagree": 0, "too_close_to_tell": 1}, "mean_difference": -0.107, "mean_absolute_difference_as_percent_of_the_mean_size": 2.7, "mean_absolute_difference_in_changes_between_members_as_percent_of_their_mean_size": 9.1}, "PBEsol against r²SCAN": {"on_each_member's_sign": {"agree": 3, "disagree": 0}, "on_each_pair's_order": {"agree": 2, "disagree": 0, "too_close_to_tell": 1}, "mean_difference": 0.0233, "mean_absolute_difference_as_percent_of_the_mean_size": 1.1, "mean_absolute_difference_in_changes_between_members_as_percent_of_their_mean_size": 22.7}}}, {"quantity": "shift from free AcOH's C bonded to 3 H and C, in eV", "methods_and_checks": ["Plane-wave PAW DFT in VASP 6.6.1, as the difference of total energies with and without a core hole, corrected on a surface for the hole's periodic images. Each functional takes the same structure, which r²SCAN+rVV10 in our DFT code relaxed, mostly from a learned potential's proposal. Each element's binding energies are tied to one measured line, so the functionals' agreement on their size shows little, and it's their changes between members that test them. The runs have a frozen core, and on our test molecules r²SCAN's 2p shifts of Al, Si, P and S were on average 6 to 7% larger than all-electron PySCF's, by up to 0.6 eV, and some metals' were off by as large a share or more. A small shift whose initial- and final-state parts nearly cancel can be off by a larger one. A member with unlike atoms of an element gives the sort that its note names. Unless the quantity names an element, that atom can be of another element from one member to the next, as the one that binds comes first. Outside metals each face has its own zero, its vacuum level, so a change of binding energy between faces includes that of their potentials, and spectra wouldn't show it as it stands. Members can differ in their site and coverage, and their own records have the known errors."], "members": [{"member": "bare CoSi₂(111), ending in a Si–Co–Si trilayer", "note": "1s of C in C2H3O, bonded to 3 H and C; counted from free AcOH's C bonded to 3 H and C; its sort is unchecked against measurements", "r²SCAN": -1.93, "RPBE": -2.03, "PBEsol": -1.96}, {"member": "bare NiSi(010), in the setting Pnma, whose b is the shortest axis", "note": "1s of C in C2H3O, bonded to 3 H and C; counted from free AcOH's C bonded to 3 H and C; its sort is unchecked against measurements", "r²SCAN": -2.62, "RPBE": -2.65, "PBEsol": -2.55}, {"member": "bare NiAl(110)", "note": "1s of C in C2H3O, bonded to 3 H and C; counted from free AcOH's C bonded to 3 H and C; its sort is unchecked against measurements", "r²SCAN": -1.91, "RPBE": -2.02, "PBEsol": -1.92}], "agreement": {"margin": 0.1, "all methods": {"on_each_member's_sign": {"agree": 3, "disagree": 0}, "on_each_pair's_order": {"agree": 2, "disagree": 0, "too_close_to_tell": 1}}, "RPBE against r²SCAN": {"on_each_member's_sign": {"agree": 3, "disagree": 0}, "on_each_pair's_order": {"agree": 2, "disagree": 0, "too_close_to_tell": 1}, "mean_difference": -0.08, "mean_absolute_difference_as_percent_of_the_mean_size": 3.7, "mean_absolute_difference_in_changes_between_members_as_percent_of_their_mean_size": 11.3}, "PBEsol against r²SCAN": {"on_each_member's_sign": {"agree": 3, "disagree": 0}, "on_each_pair's_order": {"agree": 2, "disagree": 0, "too_close_to_tell": 1}, "mean_difference": 0.01, "mean_absolute_difference_as_percent_of_the_mean_size": 1.7, "mean_absolute_difference_in_changes_between_members_as_percent_of_their_mean_size": 14.1}}}, {"quantity": "shift from the substrate's own line, of a surface atom that the species has changed, in eV", "methods_and_checks": ["Plane-wave PAW DFT in VASP 6.6.1, as the difference of total energies with and without a core hole, corrected on a surface for the hole's periodic images. Each functional takes the same structure, which r²SCAN+rVV10 in our DFT code relaxed, mostly from a learned potential's proposal. Each element's binding energies are tied to one measured line, so the functionals' agreement on their size shows little, and it's their changes between members that test them. The runs have a frozen core, and on our test molecules r²SCAN's 2p shifts of Al, Si, P and S were on average 6 to 7% larger than all-electron PySCF's, by up to 0.6 eV, and some metals' were off by as large a share or more. A small shift whose initial- and final-state parts nearly cancel can be off by a larger one. A member with unlike atoms of an element gives the sort that its note names. Unless the quantity names an element, that atom can be of another element from one member to the next, as the one that binds comes first. Outside metals each face has its own zero, its vacuum level, so a change of binding energy between faces includes that of their potentials, and spectra wouldn't show it as it stands. Members can differ in their site and coverage, and their own records have the known errors."], "members": [{"member": "bare CoSi₂(111), ending in a Si–Co–Si trilayer", "note": "2p3/2 of surface Co bonded to 7 Si, and to C of the species; its sort is unchecked against measurements", "r²SCAN": 0.4, "RPBE": 0.37, "PBEsol": 0.37}, {"member": "bare NiSi(010), in the setting Pnma, whose b is the shortest axis", "note": "2p3/2 of surface Ni bonded to 4 Si, and to C of the species; its sort is unchecked against measurements", "r²SCAN": -0.78, "RPBE": -0.76, "PBEsol": -0.75}, {"member": "bare NiAl(110)", "note": "2p3/2 of surface Ni bonded to 6 Al and 4 Ni, and to C of the species; its sort is unchecked against measurements", "r²SCAN": 0.63, "RPBE": 0.58, "PBEsol": 0.55}], "agreement": {"margin": 0.1, "all methods": {"on_each_member's_sign": {"agree": 3, "disagree": 0}, "on_each_pair's_order": {"agree": 3, "disagree": 0}}, "RPBE against r²SCAN": {"on_each_member's_sign": {"agree": 3, "disagree": 0}, "on_each_pair's_order": {"agree": 3, "disagree": 0}, "mean_difference": -0.02, "mean_absolute_difference_as_percent_of_the_mean_size": 5.5, "mean_absolute_difference_in_changes_between_members_as_percent_of_their_mean_size": 5.0}, "PBEsol against r²SCAN": {"on_each_member's_sign": {"agree": 3, "disagree": 0}, "on_each_pair's_order": {"agree": 3, "disagree": 0}, "mean_difference": -0.0267, "mean_absolute_difference_as_percent_of_the_mean_size": 7.7, "mean_absolute_difference_in_changes_between_members_as_percent_of_their_mean_size": 7.8}}}]}